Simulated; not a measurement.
{"formula": "CrSbS3", "space_group": "Pnma", "property": "refractive index and optical absorption", "method": {"name": "r²SCAN+rVV10 by independent particles, moved to HSE06's gap, without excitons, local fields, phonons or spin–orbit coupling", "program": "dft", "known_error": "We have no test on magnets, and in our tests on 54 other crystals with direct gaps over 1.2 eV, it missed the refractive index measured below the gap by 3% on average."}, "notes": ["In a magnet one shift for all transitions is crude, and those within an ion's own shell, which colour many such crystals, are missing. If p, d or f levels of Sb form a band edge, spin–orbit coupling mixes them, which can brighten a weak or forbidden transition, though not one that parity forbids, and can shrink the spread between polarisations.", "HSE06 can open a false gap in a magnetic chalcogenide, pnictide or intermetallic compound of V, Cr, Fe, Co or Ni that is really a metal, or make a real gap far too wide: in one of our tests three times the measured one.", "The onsets share the error of HSE06's gap. In our tests on 44 magnetic insulators of 3d metals, HSE06 missed the measured gap, mostly an edge of absorption, by 0.7 eV on average, and was usually too wide.", "Coordinates of k are in the reciprocal axes of the conventional cell.", "The remaining notes are on the crystal's structure and ground state.", "Without a U, the gap in r²SCAN+rVV10 of a compound with moments on an open d shell can be several times too narrow.", "r²SCAN+rVV10 can choose the wrong magnetic order, or give one to a crystal that really has none."], "caution": "Some of these results are doubtful; see the notes after them.", "values": {"refractive_index_at_long_wavelengths": 3.18, "electronic_permittivity": 10.1, "refractive_index_at_589_nm": 3.79, "refractive_index_at_589_nm_by_polarisation": {"along a": 3.66, "along b": 3.77, "along c": 3.93}, "birefringence_at_long_wavelengths": 0.144, "birefringence_at_589_nm": 0.266, "abbe_number": null, "onset_of_direct_absorption_at_1_per_μm_eV": 2.2, "onset_above_band_gap_eV": 0.56, "onset_of_direct_absorption_at_10_per_μm_eV": 2.38, "direct_absorption_at_589_nm_per_μm": 0.17, "efficiency_of_an_ideal_solar_cell_0.5_μm_thick_by_direct_absorption_percent": 13.2}, "structure": {"cell": {"a": 8.773, "b": 3.632, "c": 12.758}, "sites": [["Cr", "4c", 0.157, 0.25, 0.0451], ["Sb", "4c", 0.0262, 0.25, 0.6623], ["S", "4c", 0.1719, 0.25, 0.4884], ["S", "4c", 0.2881, 0.25, 0.2122], ["S", "4c", 0.4996, 0.25, 0.606]], "relaxed_in": "r²SCAN+rVV10", "starting_structure": "a calculated one from the Materials Project"}, "ground_state": {"method": "r²SCAN+rVV10", "program": "dft", "energy_above_hull_meV_per_atom": 0, "magnetic_order": "ferromagnetic"}, "notes_on_the_results": {"notes": ["Every transition is moved up by 0.63 eV, which makes the least direct gap 2.10 eV, as in HSE06. The band gap in HSE06 is 1.63 eV, and without phonons nothing is absorbed between the two.", "The transition across r²SCAN+rVV10's least direct gap, at a point near k = (0, 0, 0.33), is weak: its Kane energy 2|p|²/m is 0.57 eV, as a mean over polarisations (0.00 along a, 0.00 along b and 1.7 along c). The first transition at that point whose mean Kane energy is 1 eV or more lies 0.41 eV higher.", "Some polarisation reaches 1 per μm at 2.14 eV, and at 2.30 eV all of them do, a spread of 0.16 eV. By axis, it is first reached at 2.17 eV along a, 2.30 eV along b and 2.14 eV along c.", "Up to 9 eV, the mean ε₂, smoothed, has a peak of 15 at 4.2 eV.", "Light of 589 nm lies above the direct gap, so the index there is the real part of a complex one, which we haven't tested and which can change fast with the wavelength. The mean index rises by 0.5946 from 656 to 486 nm, for an Abbe number of 4.7, which doesn't count, since the crystal absorbs at or near those wavelengths.", "Sunlight (AM1.5G) offers 24.6 mA/cm² above the band gap of 1.63 eV, of which a film 500 nm thick on a mirror, with no reflection at its front, absorbs 10.9. With only the radiative loss of a perfect absorber with that gap, a film's efficiency would be 13.2%. That counts only direct absorption. With so indirect a gap a real film also absorbs with a phonon's help, as silicon does, and could be far more efficient."]}, "run_times": {"this_property": ["HSE06 single point with band energies (20 atoms, 24 k-points, bands at 5 k-points, spin-polarised): 8.1 min on 16 vCPUs (AMD EPYC).", "r²SCAN+rVV10 single point with independent-particle optics, 2 runs (20 atoms, 112 k-points, spin-polarised): 63 s (1 k-point for the optics, 49 empty bands) and 9.9 min (98 empty bands) on 16 vCPUs (AMD EPYC).", "Together these used 5.1 vCPU-hours."]}}